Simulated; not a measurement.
{"molecule": "LaCl2(NEt2)", "what": "The cross section and rate for the ionisation of dichloro(diethylamido)lanthanum by electrons, with its polarisability, in the gas", "formula": "C4H10Cl2LaN", "ligands": {"NEt2": "diethylamido"}, "about": "Each species is calculated as one molecule in vacuum, in its lowest form found. Molecules are chosen to fill series, and some have never been made.", "series": ["The ions of MCl2(NEt2), in the gas", "The ions of LaCl2X, in the gas"], "method": {"structure": "The lowest form found of the neutral, a singlet, from starts that the learned potential OrbMol-v2 proposed. It was relaxed in ωB97X-D3(BJ), in PySCF.", "cross_section": "The binary-encounter-Bethe (BEB) model of Kim and Rudd (Phys. Rev. A 50, 3954), a formula with no fitted constant, on the binding and kinetic energies of Hartree–Fock orbitals from PySCF 2.15.1. Those are in def2-TZVP. The level with the largest share (99%) of the orbital that ωB97X-D3(BJ)'s ion lacks is moved to ωB97M-V's vertical ionisation energy, as is any that lies above that, and the others keep Hartree–Fock's energies, which are often too deep. The rates depend strongly on those levels, so they're rougher than the peak. It's the total over all the ions that a collision gives, but leaves out excitation followed by autoionisation. Orbitals of like energies are listed together. Atoms beyond Ne have that basis uncontracted, and SBKJC core potentials, after Huo and Kim (Chem. Phys. Lett. 319, 576). Ionisation from those cores is left out.", "on_G₀W₀'s_levels": "The same sum, on ωB97X-D3(BJ)'s orbitals in that basis, with their binding energies from PySCF's G₀W₀ (density-fitted, by analytic continuation), and with no level moved. Each estimates a band of the photoelectron spectrum, without spin–orbit coupling, though beyond about 20 eV a real band often breaks up into satellites. Levels that DFT puts deeper than 40 eV only keep DFT's energies, and are marked so. A level's make-up is Löwdin's, in the free atoms' orbitals.", "dipole_and_polarisability": "ωB97M-V without its VV10 term, in PySCF, with all electrons in x2c-TZVPPall and diffuse functions. The polarisability is the electronic part alone, from the dipole in small static fields."}, "checks_against_measurements": ["On 1 measured peak cross section of a transition metal's compound, BEB on Hartree–Fock's levels is off by 0.30 Å² (2.0%), but that is too few to judge. BEB on G₀W₀'s levels is off by 9.7%.", "The rates, and the cross sections away from the peak, aren't checked.", "On 23 measured first photoelectron bands of transition metals' compounds (mostly closed shells), G₀W₀ is off by a mean of 0.25 eV (2.6%) and at most 0.7 eV, which passes the limit of 5% that was set beforehand. Their deeper levels aren't checked.", "On 16 measured polarisabilities (of hydrides, halides, three metallocenes and OsO4), ωB97M-V is off by a mean of 0.31 Å³ (3.6%), which passes the limit of 6% that was set beforehand, as do its trends. It had no case like this one, so this counts as unchecked."], "vertical_ionisation_energy_eV": {"ωB97M-V": 8.2, "PBE0-D3(BJ)": 8.06, "r²SCAN-D4": 7.98, "B2GP-PLYP-D3(BJ)": 8.24, "CCSD(T)": 8.35}, "Hartree–Fock_orbitals_[binding_eV,kinetic_eV,electrons]": [[9.4, 38.7, 2, "moved to the ionisation energy"], [11.1, 34.1, 2], [11.6, 22.7, 4], [11.8, 21.3, 2], [12.0, 25.1, 2], [12.2, 29.2, 2], [12.5, 23.8, 2], [13.3, 33.5, 2], [13.7, 31.5, 2], [14.3, 28.9, 2], [14.8, 30.6, 4], [15.6, 29.5, 2], [17.1, 27.3, 4], [17.6, 26.3, 2], [21.2, 36.6, 2], [23.3, 35.7, 2], [26.0, 37.4, 2], [26.4, 21.6, 2], [27.3, 20.4, 2], [28.2, 35.5, 2], [28.6, 24.6, 2], [29.1, 22.1, 2], [30.0, 17.8, 2], [32.7, 42.0, 2], [49.3, 17.0, 2], [306.0, 435.9, 8], [422.4, 601.9, 2]], "BEB_cross_section_Å²": {"10 eV": 0.345, "12 eV": 0.906, "15 eV": 3.69, "20 eV": 9.07, "30 eV": 16.4, "50 eV": 22.7, "70 eV": 24.0, "100 eV": 23.2, "200 eV": 18.2, "500 eV": 10.6, "1000 eV": 6.38}, "its_peak": {"eV": 72, "Å²": 24.0}, "BEB_rate_coefficient_for_Maxwellian_electrons_m³_per_s": {"kT = 2 eV": {"value": 6.8e-16, "with_the_methods'_highest_and_lowest_ionisation_energies": [6.4e-16, 7.3e-16]}, "kT = 3 eV": {"value": 5.2e-15, "with_the_methods'_highest_and_lowest_ionisation_energies": [5e-15, 5.4e-15]}, "kT = 5 eV": {"value": 3.3e-14, "with_the_methods'_highest_and_lowest_ionisation_energies": [3.2e-14, 3.3e-14]}, "kT = 10 eV": {"value": 1.7e-13, "with_the_methods'_highest_and_lowest_ionisation_energies": [1.7e-13, 1.7e-13]}}, "on_G₀W₀'s_levels": {"G₀W₀_levels_[binding_eV,kinetic_eV,electrons,make-up]": [[8.5, 39.4, 2, "64% N 2p"], [10.2, 35.8, 2, "47% Cl 3p, 27% N 2p"], [10.8, 22.9, 4, "96% Cl 3p"], [11.1, 21.4, 2, "89% Cl 3p"], [11.2, 25.3, 2, "79% Cl 3p"], [11.2, 28.8, 2, "54% Cl 3p"], [11.6, 23.9, 2, "83% Cl 3p"], [12.5, 33.5, 2, "51% C 2p, 35% H 1s"], [12.9, 32.5, 2, "56% C 2p, 35% H 1s"], [13.6, 30.6, 4, "57% C 2p, 32% H 1s"], [13.9, 30.8, 2, "59% C 2p, 30% H 1s"], [14.6, 30.5, 2, "62% C 2p, 24% H 1s"], [15.9, 27.6, 4, "60% C 2p, 24% H 1s"], [16.3, 27.3, 2, "58% C 2p, 22% H 1s"], [19.0, 37.3, 2, "33% C 2p, 30% H 1s"], [20.9, 36.7, 2, "37% C 2s, 32% H 1s"], [22.6, 19.1, 2, "75% Cl 3s"], [22.9, 39.7, 2, "39% C 2s, 26% H 1s"], [23.1, 17.0, 2, "79% Cl 3s"], [24.7, 36.7, 2, "56% C 2s, 24% H 1s"], [25.8, 28.9, 2, "57% La 5p"], [26.3, 24.3, 2, "98% La 5p"], [26.6, 20.2, 2, "77% La 5p"], [27.9, 38.6, 2, "33% N 2s, 25% La 5p"], [44.5, 17.2, 2, "97% La 5s", "DFT's"], [280.1, 435.5, 8, "99% C 1s", "DFT's"], [391.4, 601.4, 2, "100% N 1s", "DFT's"]], "BEB_cross_section_Å²": {"10 eV": 0.266, "12 eV": 1.47, "15 eV": 5.01, "20 eV": 11.1, "30 eV": 19.5, "50 eV": 26.0, "70 eV": 27.1, "100 eV": 26.0, "200 eV": 20.2, "500 eV": 11.6, "1000 eV": 6.98}, "its_peak": {"eV": 70, "Å²": 27.1}, "BEB_rate_coefficient_for_Maxwellian_electrons_m³_per_s": {"kT = 2 eV": 8.5e-16, "kT = 3 eV": 6.6e-15, "kT = 5 eV": 4.1e-14, "kT = 10 eV": 2e-13}, "agreement": "Its first level, at 8.47 eV, is 3% above ωB97M-V's vertical ionisation energy. Its peak is 13% above that on Hartree–Fock's levels, and its rate at kT = 3 eV is 27% above theirs."}, "in_ωB97M-V": {"dipole_moment_D": 4.21, "mean_polarisability_Å³": 19.9}, "atoms_in_ωB97X-D3(BJ)_Å": "La 0.000 0.000 0.000; Cl -0.729 -2.402 -0.791; Cl -1.229 1.306 1.926; C 3.571 1.979 0.958; C 2.328 2.099 0.074; N 1.963 0.884 -0.638; C 2.889 0.461 -1.669; C 2.307 -0.720 -2.438; H 3.751 2.914 1.513; H 4.471 1.767 0.361; H 3.450 1.163 1.690; H 2.465 2.940 -0.637; H 1.472 2.395 0.719; H 3.094 1.297 -2.369; H 3.870 0.168 -1.246; H 1.348 -0.451 -2.917; H 2.983 -1.060 -3.238; H 2.125 -1.585 -1.778", "run_times": ["ωB97X-D3(BJ) relaxations of a neutral species, with its vibrations, and its single points in four functionals and with spin–orbit coupling, and its ions at that structure, its Hartree–Fock orbitals and its dipole in small fields, in PySCF (18 atoms): 1,379 s on 8 vCPUs (AMD EPYC).", "ωB97X-D3(BJ) single points of a neutral and its cation, with the neutral's Hartree–Fock orbitals and G0W0 levels, in PySCF (18 atoms): 223 s on 8 vCPUs (AMD EPYC)."]}